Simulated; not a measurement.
{"formula": "Rb3Y2BiSe6", "space_group": "C2/m", "property": "orbital make-up of the electronic states", "method": {"name": "r²SCAN+rVV10, with Löwdin's projections of the states", "program": "our DFT code", "known_error": "In our tests on 61 crystals, our DFT code and VASP agreed within 0.05 eV on a centre and 1 point on a share nine times in ten, but another choice of orbitals often changes a share by 10 to 60% of itself, and typically moves a centre by 0.1 eV, or by 0.3 for an early metal's d and 0.7 for a metal's p."}, "notes": ["Our DFT code projects the states on free atoms' orbitals, made orthogonal by Löwdin's method, and our own script averages over energy, so counts and shares are approximate.", "A shell's centre is the mean energy of the middle 80% of its filled states, over all its element's atoms, and its marks are the means around their 10% and 90% points. Its count includes its share of the bonds, so a formally empty shell has one too.", "Energies are from the valence-band top, and states are counted down to −17 eV. A shell may have gaps between its marks, so its centre is a mean and needn't be a level. Weight in a distant band can pull a mark far out, and the centre too.", "The shares of the highest filled and the lowest empty state are means over any states that are degenerate with them. Those within 0.3 eV can differ, since a flatter band nearby can outweigh that state.", "The rest of the states lies in shells that aren't named, such as most elements' outer s, or in no orbital, as between the atoms. Most metals' empty p shells aren't projected on, so their neighbours' counts and shares take in part of that weight.", "The d shell of Y is wide enough to take in part of the neighbours' states, so its weight in the filled states can be too high.", "These states are calculated without spin–orbit coupling, which would split Bi 6p, Rb 4p and Se 4p.", "The remaining notes are on the crystal's structure and ground state.", "Without spin–orbit coupling, the gap in r²SCAN+rVV10 of a compound of Pb, Bi or Po can be far wider than the real one, as it is in PbTe and Bi₂Te₃.", "With spin–orbit coupling a gap in r²SCAN+rVV10 is usually too narrow, so it needn't be nearer the real one than the gap without."], "structure": {"cell": {"a": 7.34, "b": 12.709, "c": 8.258, "beta": 107.22}, "sites": [["Rb", "2a", 0, 0, 0], ["Rb", "4g", 0, 0.3359, 0], ["Y", "4h", 0, 0.1669, 0.5], ["Bi", "2d", 0, 0.5, 0.5], ["Se", "4i", 0.2259, 0, 0.6991], ["Se", "8j", 0.2369, 0.3298, 0.7001]], "relaxed_in": "r²SCAN+rVV10", "starting_structure": "a calculated one from the Alexandria database"}, "values": {"filled_shells": {"Rb 4p": {"electrons_per_atom": 6.0, "centre_eV": -10.46, "lower_mark_eV": -10.8, "upper_mark_eV": -10.3}, "Y 4d": {"electrons_per_atom": 1.7, "centre_eV": null, "lower_mark_eV": null, "upper_mark_eV": -0.8}, "Bi 6s": {"electrons_per_atom": 2.0, "centre_eV": -9.66, "lower_mark_eV": -12.6, "upper_mark_eV": -3.0}, "Bi 6p": {"electrons_per_atom": 2.2, "centre_eV": null, "lower_mark_eV": null, "upper_mark_eV": -1.9}, "Se 4p": {"electrons_per_atom": 4.9, "centre_eV": -1.43, "lower_mark_eV": -2.9, "upper_mark_eV": -0.4}}, "shares_within_0.3_eV_of_the_valence_band_top_percent": {"Se 4p": 84, "Bi 6s": 8, "Y 4d": 5, "the rest": 2}, "shares_within_0.3_eV_of_the_conduction_band_bottom_percent": {"Y 4d": 64, "Se 4p": 7, "Bi 6p": 5, "the rest": 24}, "shares_of_the_highest_filled_state_percent": {"Se 4p": 86, "Bi 6s": 8, "Y 4d": 4, "the rest": 2}, "shares_of_the_lowest_empty_state_percent": {"Y 4d": 64, "Se 4p": 7, "the rest": 29}}, "ground_state": {"method": "r²SCAN+rVV10", "program": "our DFT code", "energy_above_hull_meV_per_atom": 0, "magnetic_order": "none"}, "notes_on_the_results": {"notes": ["Part of Y 4d lies far down, among the s bands, which pull its lower mark down to −10.9 eV, and can pull its centre too, which comes out at −2.55 eV, so neither is given as a value.", "Part of Bi 6p lies far down, among the s bands, which pull its lower mark down to −9.8 eV, and can pull its centre too, which comes out at −3.39 eV, so neither is given as a value.", "The highest energy at which Rb 4p holds most of the states is −10.08 eV, and the next band begins 0.60 eV above that."]}, "run_times": {"this_property": ["Our DFT code, r²SCAN+rVV10 single point with density of states (12 atoms, 4×4×4 k-mesh, 567-point k-mesh for the density of states): 25 s on 16 vCPUs (AMD EPYC)."]}}